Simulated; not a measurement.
{"formula": "Zr2Ru3Ga2", "space_group": "C2/m", "property": "Mössbauer parameters", "of": {"nucleus": "99Ru"}, "method": {"name": "r²SCAN", "program": "dft", "known_error": "In our tests its isomer shifts missed 11 measured ones by 0.06 mm/s on average, of a range of 1.9."}, "notes": ["The parameters are for atoms at rest. Velocities are for the γ ray of 89.4 keV. The coupling is eQVzz, for the excited level's tabulated quadrupole moment Q of +231 mb (Stone, IAEA, INDC(NDS)-0833, 2021). A site's number counts its element's sites in the structure's order.", "The isomer shift is against Ru metal, from the density at the nucleus by a straight line that is fitted to the measured shifts of 11 sites. Four of those are complex ions, which we calculated in salts of our own choice. We haven't compared this nucleus's calculated couplings with measured ones."], "values": {"sites": {"Ru1": {"isomer_shift_mm_per_s": -0.27, "quadrupole_coupling_mm_per_s": -0.39, "Vzz_1e21_V_per_m2": -5.0, "asymmetry": 0.44, "Vzz_axis": "towards a neighbouring Ga"}, "Ru2": {"isomer_shift_mm_per_s": -0.34, "quadrupole_coupling_mm_per_s": -0.3, "Vzz_1e21_V_per_m2": -3.92, "asymmetry": 0.6, "Vzz_axis": "at 40° to its shortest bond (to Ga)"}}, "mean_isomer_shift_mm_per_s": -0.31}, "structure": {"cell": {"a": 7.904, "b": 4.515, "c": 7.479, "beta": 120.97}, "sites": [["Zr", "4i", 0.2501, 0, 0.8338], ["Ru", "2a", 0, 0, 0], ["Ru", "4i", 0.4692, 0, 0.2771], ["Ga", "4i", 0.1952, 0, 0.3906]], "relaxed_in": "r²SCAN", "starting_structure": "a calculated one from the Alexandria database"}, "ground_state": {"method": "r²SCAN", "program": "dft", "energy_above_hull_meV_per_atom": 85, "magnetic_order": "none"}, "notes_on_the_results": {"notes": ["By Löwdin's projections, Ru1's d orbitals hold 7.41 electrons, and dxy + dx²−y² − (dxz + dyz)/2 − dz² is +0.02, with z along the axis of Vzz; Ru2's d orbitals hold 7.48 electrons, and dxy + dx²−y² − (dxz + dyz)/2 − dz² is −0.02, with z along the axis of Vzz. These counts move charge from anions to cations, so they compare only between sites with like neighbours, and to about 0.03 electron. A positive imbalance makes Vzz more positive, but uneven p orbitals, which aren't counted, often outweigh it."]}, "run_times": {"this_property": ["r²SCAN single point with electric field gradients, 2 runs (7 atoms): 16 s (1,728 k-points) and 26 s (3,564 k-points) on 16 vCPUs (AMD EPYC).", "r²SCAN single point (7 atoms, 768 k-points): 37 s on 4 vCPUs (AMD EPYC).", "Together these used 14 vCPU-minutes."]}}